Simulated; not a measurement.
{"material": "perovskite CaTiO₃ with 6 Nd for Ca and 6 Al for Ti in 8 formula units, with its cations in a quasi-random order, stress-free", "wanted": "its permittivity, soft modes and gap, as a capacitor's dielectric", "series": ["perovskite CaTiO₃ with 6 M for Ca and 6 Al for Ti in 8 formula units, with its cations in a quasi-random order, stress-free: M changes", "perovskite ATiO₃ with 6 Nd for A and 6 Al for Ti in 8 formula units, with its cations in a quasi-random order, stress-free: A changes", "perovskite CaTiO₃ with n times 1 Nd for Ca and 1 Al for Ti, with its cations in a quasi-random order, stress-free: the share changes"], "method": "Plane-wave PAW DFT in VASP 6.6.1 (a patched build, r10), at 0 K and without spin, in a neutral periodic cell, Ca₂Nd₆Ti₂Al₆O₂₄. It has a cutoff of 600 eV, mostly the GW potentials, a correction for Pulay stress, and 8 k-points, moved a quarter of a step off Γ. The 4f shell of Nd is held in the core. Its cations' order is the one in that cell whose pair correlations are nearest to a random alloy's. The learned potential PET-MAD searched for distortions from 34 shaken starts, and PBEsol relaxed its lowest 3 minima and went on from the lowest. As the cell repeats, its remaining Ca and Ti atoms form endless rows of sites under 4 Å apart. Each functional relaxed the atoms and the lattice itself, and went on downhill wherever a vibration at Γ was unstable, alone or with a strain, whose stiffness was taken from the learned potential. So only distortions with this cell's period were tried. Force constants are by central differences: along all 117 directions in PBEsol, and along the soft and polar ones (15 in r²SCAN+rVV10 and 14 in the LDA) in the others, with PBEsol's between the rest. Optical permittivities and Born charges are by perturbation theory, which VASP doesn't have for meta-GGAs. So each permittivity that is labelled r²SCAN+rVV10 has that functional's structure and forces, but PBEsol's optical part and Born charges on that structure. For fields of 1 MV/cm, the atoms are relaxed at fixed strain under the field's forces on their zero-field Born charges, with the symmetry that the field leaves. Gaps are on a finer mesh through Γ. A hybrid's is for the r²SCAN+rVV10 structure, as PBEsol's gap there plus the hybrid's change from it on a coarse mesh. The dielectric-dependent hybrid is PBE0 with its share of exact exchange set to 1 over PBEsol's mean optical permittivity there.", "definitions": "Permittivities are relative and at fixed strain, for one domain with classical ions at 0 K, and have no part from moving walls, hopping defects or carriers. a, b and c are the conventional axes of the ideal perovskite structure, as this cell deforms them. Where it shears them, values along a, b and c are along the three perpendicular directions that lie nearest to them. A mean is a third of the trace. A numerical range is for every force constant being 0.1 eV/Å² stiffer or softer, and a permittivity is given as over a value where a direction that carries a dipole is too flat to resolve. The permittivity between two fields is the change in electric displacement over the change in field, each applied to the relaxed cell. An axis's soft mode is the lowest transverse vibration that gives at least a tenth of the ions' permittivity along it, or else the one that gives most. Where several give about a tenth, a slight change in the forces can change which that is. A negative frequency is an imaginary one. A polar distortion is one that allows a polarisation which the ions on their ideal sites wouldn't, and may be only a dopant's off-centring. Shifts are from the nearest ideal sites, less the anions' mean shift. Their polarisation has no part from the electrons, and includes that of the atoms that move around a dopant or vacancy, which isn't ferroelectricity. Space groups hold within 0.012 Å, and coordinations are Hoppe's effective ones. A cell's framework is the bonds of the cations on Ti's sites, up to 1.3 times each one's mean length. The cell counts as its phase while it keeps most of the ideal framework's bonds, gains few others, and keeps roughly its shape, so it may be tilted, distorted, or rebuilt around a dopant.", "known_errors": ["Against measurements, where the first method is judged by marks that were set beforehand. In these checks alone, a cell with any polar distortion counts as having a 1/ε of 0, since none of the measured crystals is ferroelectric.", "1/ε of zirconates, hafnates, scandates and like perovskites at room temperature, in r²SCAN+rVV10, PBEsol and the LDA: 22 values are off by a mean 10%, 13% and 11%, or with signs −2.5%, −8% and −2.3% (mark 20%). That passes.", "1/ε between undoped oxides or their axes, in r²SCAN+rVV10, PBEsol and the LDA: 20 changes are off by 23%, 24% and 26% of their mean size (mark 50%); the sign is right in 20, 20 and 20 of 20 (mark 80%). That passes. Scored again afterwards, with each polar cell's own permittivity: 20 changes are off by 24%, 26% and 26% of their mean size; the sign is right in 20, 19 and 20 of 20.", "1/ε with doping or alloying, in rutile, perovskites and MgO, where Al in rutile has only a sign, in r²SCAN+rVV10, PBEsol and the LDA: 7 changes are off by 132%, 122% and 136% of their mean size (mark 50%); the sign is right in 8, 5 and 7 of 10 (mark 80%). That misses. Scored again afterwards, with each polar cell's own permittivity: 7 changes are off by 62%, 72% and 63% of their mean size; the sign is right in 8, 6 and 7 of 10.", "The permittivity in a field has no check against measurements for such oxides.", "Undoped oxides' soft modes at room temperature, in r²SCAN+rVV10, PBEsol and the LDA: 11 values are off by a mean 17%, 27% and 15%, or with signs −14%, −27% and −9% (mark 15%). That misses.", "Undoped oxides' lattice constants at room temperature, in r²SCAN+rVV10, PBEsol and the LDA: 12 values are off by a mean 0.2%, 0.3% and 1.2%, or with signs −0.2%, −0.3% and −1.2% (mark 0.5%). That passes.", "Undoped oxides' optical permittivity, which for the first method is PBEsol's on its structure, in r²SCAN+rVV10, PBEsol and the LDA: 7 values are off by a mean 15%, 16% and 15%, or with signs 15%, 16% and 15% (mark 10%). That misses.", "Undoped oxides' gaps, mostly optical ones, in HSE06, the dielectric-dependent hybrid, r²SCAN+rVV10, PBEsol and the LDA: 18 values are off by a mean 8%, 6%, 29%, 42% and 40%, or with signs −2.6%, 3.0%, −29%, −42% and −40% (mark 10%); 11 changes are off by 38%, 20%, 38%, 48% and 43% of their mean size (mark 50%); the sign is right in 10, 11, 10, 9 and 10 of 11 (mark 80%). That passes.", "Undoped CaTiO₃'s permittivity in r²SCAN+rVV10 is about 290 to 590 along its axes, against a measured 170 at room temperature (quoted by Železný and others).", "A ferroelectric cell's permittivity is that of one frozen domain. So a dopant or strain that makes it more polar can lower it here, and yet raise it at room temperature, by bringing the Curie point nearer. No such permittivity has a check against measurements.", "A finer k-mesh moved a soft mode's force constant by up to 0.1 eV/Å² in rutile, anatase and SrTiO₃, which is about 3% of a permittivity of 100, and 30% of one of 1,000. Equivalent axes can differ by as much. Four cases were repeated whole on finer meshes, which moved their gaps by under 1%.", "In the first 63 repeats in Quantum ESPRESSO, with other potentials, PBEsol's 1/ε differed by a median 3%. Soft crystals differed more: KTaO₃'s permittivity was about 330 here and 2,500 there, and BaO's 109 and 75.", "A doped cell is one arrangement, and not an average over them. So the arrangement, and the cell's shape, can decide the sign of a change, and of a trend with the share.", "The learned potential slightly favours polar forms. Of the first 135 cells that were searched again from another seed, two ended lower, by 1 and 4 meV per formula unit. "], "static_permittivity_along_a_b_c": {"r²SCAN+rVV10": [25.9, 31.0, 26.1], "PBEsol": [25.4, 32.3, 26.0], "LDA": [24.2, 29.4, 24.8]}, "mean_static_permittivity": {"r²SCAN+rVV10": 27.7, "PBEsol": 27.9, "LDA": 26.2}, "principal_static_permittivities": {"r²SCAN+rVV10": [21.1, 30.8, 31.0], "PBEsol": [21.7, 29.7, 32.3], "LDA": [20.6, 28.5, 29.4]}, "optical_permittivity_along_a_b_c": {"PBEsol on the r²SCAN+rVV10 structure": [4.87, 4.88, 4.9], "PBEsol": [4.82, 4.85, 4.87], "LDA": [4.82, 4.84, 4.87]}, "along b (the most polarisable axis in PBEsol)": {"static_permittivity's_numerical_range": {"r²SCAN+rVV10": [30.5, 31.5], "PBEsol": [31.7, 32.8], "LDA": [29.0, 29.9]}, "permittivity_between_fields_of_±1_MV_per_cm": {"r²SCAN+rVV10": 31.0, "PBEsol": 32.0, "LDA": 29.3}, "polarisation_gained_in_each_field_uC_per_cm2": {"r²SCAN+rVV10": [2.65, 2.65], "PBEsol": [2.75, 2.75], "LDA": [2.51, 2.51]}, "energy_stored_in_each_field_J_per_cm3": {"r²SCAN+rVV10": [1.32, 1.32], "PBEsol": [1.37, 1.37], "LDA": [1.25, 1.25]}}, "soft_mode_along_a_b_c_per_cm": {"r²SCAN+rVV10": [166, 179, 166], "PBEsol": [169, 186, 169], "LDA": [171, 195, 171]}, "its_share_of_the_ions'_permittivity": {"r²SCAN+rVV10": [0.23, 0.22, 0.18], "PBEsol": [0.11, 0.73, 0.11], "LDA": [0.12, 0.61, 0.13]}, "the_cell's_lowest_and_highest_optical_vibration_per_cm": {"PBEsol": [68, 793]}, "gap_eV": {"r²SCAN+rVV10": 3.28, "PBEsol": 2.93, "LDA": 2.95, "HSE06": 4.49, "dielectric-dependent hybrid": 4.83}, "dielectric-dependent_hybrid's_share_of_exact_exchange": 0.205, "space_group": {"r²SCAN+rVV10": "Pm, barely polar", "PBEsol": "Pm, barely polar", "LDA": "Pm, barely polar"}, "a_b_c_A": {"r²SCAN+rVV10": [3.775, 3.76, 3.77], "PBEsol": [3.777, 3.765, 3.769], "LDA": [3.745, 3.73, 3.738]}, "angles_deg": {"r²SCAN+rVV10": [90.0, 90.2, 90.0], "PBEsol": [90.0, 90.0, 90.0], "LDA": [90.0, 90.1, 90.0]}, "volume_per_formula_unit_A3": {"r²SCAN+rVV10": 53.51, "PBEsol": 53.59, "LDA": 52.21}, "mean_polar_shift_of_Ti_along_a_b_c_A": {"r²SCAN+rVV10": [0.052, 0.0, -0.047], "PBEsol": [0.054, 0.0, -0.047], "LDA": [0.054, 0.0, -0.047]}, "polarisation_of_the_ions'_shifts_by_formal_charges_uC_per_cm2": {"r²SCAN+rVV10": 0.6, "PBEsol": 0.8, "LDA": 0.7}, "mean_angle_at_the_anions_that_join_octahedra_deg": {"r²SCAN+rVV10": 162.5, "PBEsol": 160.3, "LDA": 160.9}, "what_explains_them_in_r²SCAN+rVV10": {"by_element": {"Ca": {"mean_bond_A": 2.563, "shortest_bond_A": 2.367, "coordination": 9.3, "largest_shift_A": 0.18, "mean_PBEsol_born_charge_along_a_b_c_e": [2.76, 2.48, 2.89]}, "Nd": {"mean_bond_A": 2.553, "shortest_bond_A": 2.356, "coordination": 9.5, "largest_shift_A": 0.15, "mean_PBEsol_born_charge_along_a_b_c_e": [4.17, 4.04, 4.2]}, "Al": {"mean_bond_A": 1.899, "shortest_bond_A": 1.872, "coordination": 6.0, "largest_shift_A": 0.05, "mean_PBEsol_born_charge_along_a_b_c_e": [3.23, 2.93, 3.19]}, "Ti": {"mean_bond_A": 1.931, "shortest_bond_A": 1.891, "coordination": 5.9, "largest_shift_A": 0.07, "mean_PBEsol_born_charge_along_a_b_c_e": [5.11, 6.67, 5.2]}, "O": {"largest_shift_A": 0.47, "mean_PBEsol_born_charge_along_a_b_c_e": [-2.51, -2.51, -2.52]}}, "framework's_bonds": {"ideal": 48, "lost": 0, "new": 0}, "valence_edge": {"over_the_mean_potential_at_the_oxygen_cores_eV": 121.99, "elements'_shares": {"O": 0.95}}, "conduction_edge": {"over_the_mean_potential_at_the_oxygen_cores_eV": 125.27, "elements'_shares": {"Ti": 0.83, "O": 0.15}}}, "changes": {"from": "perovskite CaTiO₃, stress-free", "1000 over the mean static permittivity": {"r²SCAN+rVV10": 34.1, "PBEsol": 35.7, "LDA": 33.0, "methods_agree_on_the_sign": "yes", "note": "In PBEsol this change is only an estimate, since a direction in the cell that it's compared with is too flat to resolve. With a force constant of 0.02 eV/Å² there, 1000 over that cell's permittivity is 0.2, but it could be from 0 to 0.9."}, "the permittivity between fields of ±1 MV/cm along the most polarisable axis": {"r²SCAN+rVV10": -160.0, "PBEsol": -176.0, "LDA": -119.7, "methods_agree_on_the_sign": "yes"}, "the gap, in eV": {"r²SCAN+rVV10": 0.44, "PBEsol": 0.5, "LDA": 0.53, "HSE06": 0.52, "dielectric-dependent hybrid": 0.97, "methods_agree_on_the_sign": "yes"}}, "r²SCAN+rVV10_structure": {"cell_A": [[7.551, 0.0, -0.013], [0.0, 7.52, 0.0], [-0.013, 0.0, 7.54]], "fractional_positions": {"Ca": "0.0222 0.0000 0.9916; 0.9964 0.5000 0.9854", "Nd": "0.0108 0.0000 0.5153; 0.0042 0.5000 0.5042; 0.4951 0.0000 0.0005; 0.5009 0.0000 0.5123; 0.4842 0.5000 0.9882; 0.4845 0.5000 0.5076", "Al": "0.2487 0.2494 0.2483; 0.2455 0.2503 0.7546; 0.2487 0.7506 0.2483; 0.2455 0.7497 0.7546; 0.7519 0.2497 0.7515; 0.7519 0.7503 0.7515", "Ti": "0.7568 0.2502 0.2437; 0.7568 0.7498 0.2437", "O": "0.2666 0.2290 0.0013; 0.0033 0.2946 0.2416; 0.2110 0.0000 0.2723; 0.2387 0.2712 0.5011; 0.9989 0.2253 0.7591; 0.2718 0.0000 0.7306; 0.2666 0.7710 0.0013; 0.0033 0.7054 0.2416; 0.2950 0.5000 0.2369; 0.2387 0.7288 0.5011; 0.9989 0.7747 0.7591; 0.2278 0.5000 0.7704; 0.7327 0.2910 0.9964; 0.4988 0.2080 0.2619; 0.7915 0.0000 0.2033; 0.7617 0.2093 0.5016; 0.4983 0.2737 0.7375; 0.7184 0.0000 0.7814; 0.7327 0.7090 0.9964; 0.4988 0.7920 0.2619; 0.7124 0.5000 0.2928; 0.7617 0.7907 0.5016; 0.4983 0.7263 0.7375; 0.7702 0.5000 0.7100"}}, "run_times": ["a search with the learned potential PET-MAD, 3 runs (20 to 40 atoms): 71 to 210 s each on 16 vCPUs (AMD EPYC).", "PBEsol relaxation in VASP, 4 runs (40 atoms): 226 to 431 s each on 32 vCPUs (AMD EPYC, Intel Xeon).", "PBEsol forces on displaced atoms in VASP, 8 runs (40 atoms): 645 to 1,449 s each on 32 vCPUs (AMD EPYC).", "r²SCAN+rVV10 relaxation in VASP (40 atoms): 1,298 s on 32 vCPUs (AMD EPYC).", "PBEsol permittivity and Born charges by perturbation theory in VASP, 2 runs (40 atoms): 1,085 to 1,351 s each on 32 vCPUs (AMD EPYC).", "r²SCAN+rVV10 forces on displaced atoms in VASP, 5 runs (40 atoms): 603 to 1,372 s each on 32 vCPUs (AMD EPYC, Intel Xeon).", "r²SCAN+rVV10 relaxation under constant forces in VASP (40 atoms): 735 s on 32 vCPUs (AMD EPYC).", "r²SCAN+rVV10 levels on a fine mesh in VASP (40 atoms): 686 s on 32 vCPUs (AMD EPYC).", "PBEsol relaxation under constant forces in VASP (40 atoms): 223 s on 32 vCPUs (AMD EPYC).", "PBEsol levels on a fine mesh in VASP, 2 runs (40 atoms): 313 to 437 s each on 32 vCPUs (AMD EPYC).", "LDA relaxation in VASP (40 atoms): 311 s on 32 vCPUs (AMD EPYC).", "LDA forces on displaced atoms in VASP, 3 runs (40 atoms): 116 to 1,272 s each on 32 vCPUs (AMD EPYC).", "LDA permittivity and Born charges by perturbation theory in VASP (40 atoms): 2,172 s on 32 vCPUs (Intel Xeon).", "LDA relaxation under constant forces in VASP (40 atoms): 150 s on 32 vCPUs (AMD EPYC).", "LDA levels on a fine mesh in VASP (40 atoms): 329 s on 32 vCPUs (AMD EPYC).", "HSE06 single point in VASP, 3 runs (20 to 40 atoms): 289 to 816 s each on 32 vCPUs (AMD EPYC).", "dielectric-dependent hybrid single point in VASP (40 atoms): 458 s on 32 vCPUs (Intel Xeon).", "PBEsol relaxation in VASP, 4 runs (20 atoms): 75 to 237 s each on 16 vCPUs (AMD EPYC, Intel Xeon).", "PBEsol forces on displaced atoms in VASP, 4 runs (20 atoms): 328 to 636 s each on 16 vCPUs (AMD EPYC).", "r²SCAN+rVV10 relaxation in VASP, 4 runs (20 atoms): 366 to 1,280 s each on 16 vCPUs (AMD EPYC).", "PBEsol permittivity and Born charges by perturbation theory in VASP, 2 runs (20 atoms): 369 to 872 s each on 16 vCPUs (AMD EPYC).", "r²SCAN+rVV10 forces on displaced atoms in VASP, 9 runs (20 atoms): 351 to 1,066 s each on 16 vCPUs (AMD EPYC, Intel Xeon).", "LDA relaxation in VASP, 3 runs (20 atoms): 141 to 432 s each on 16 vCPUs (AMD EPYC).", "LDA forces on displaced atoms in VASP, 5 runs (20 atoms): 147 to 623 s each on 16 vCPUs (AMD EPYC, Intel Xeon).", "PBEsol levels on a fine mesh in VASP, 2 runs (20 atoms): 79 to 107 s each on 16 vCPUs (AMD EPYC, Intel Xeon)."]}